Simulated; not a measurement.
{"formula": "SrZn2GaAl", "space_group": "I4mm", "property": "relaxed structure and formation energy", "method": {"name": "r²SCAN", "program": "dft", "known_error": "On alloys and other crystals with few anions or none in our tests, it missed measured formation enthalpies by 0.05 eV per atom and volumes by 1.5% on average. Its competing phases and elements may have used any of our builds. Put on one zero, their energies agreed within 0.13 meV per atom in nine of ten, but about one magnetic run in fifty ended in another state."}, "notes": ["A learned potential took the relaxation's first steps, and DFT finished it. No distortion of lower symmetry was looked for, except any that an order of spins or orbitals brings, so the crystal may be unstable against one.", "The hull is built from a list of measured and predicted phases of these elements, in the same method. Most of those were relaxed by a learned potential and then loosely by DFT, which in a few left the potential's cell as it was.", "The states at the Fermi level are averaged over about 0.1 eV.", "Our list of phases has no other structure of this formula, so none was compared."], "structure": {"cell": {"a": 4.366, "c": 10.77}, "sites": [["Sr", "2a", 0, 0, 0], ["Zn", "4b", 0, 0.5, 0.2462], ["Ga", "2a", 0, 0, 0.6167], ["Al", "2a", 0, 0, 0.3763]], "relaxed_in": "r²SCAN", "before_relaxation": {"source": "a calculated one from the Open Quantum Materials Database", "space_group": "I4mm", "cell": {"a": 4.397, "c": 10.898}, "sites": [["Sr", "2a", 0, 0, 0], ["Zn", "4b", 0, 0.5, 0.2476], ["Ga", "2a", 0, 0, 0.6153], ["Al", "2a", 0, 0, 0.3788]]}}, "values": {"formation_energy_eV_per_atom": -0.34, "energy_above_hull_meV_per_atom": 42, "cohesive_energy_eV_per_atom": 2.57, "band_gap_eV": 0.0, "states_at_fermi_level_per_eV_per_atom": 0.33, "unenhanced_sommerfeld_coefficient_mJ_per_K2_per_mol_of_atoms": 0.77, "density_g_per_cm3": 5.1, "volume_Å3_per_atom": 20.53, "magnetic_order": "none", "dimensions_of_bonding": 3, "is_polar": true, "nearest_neighbours_Å": {"Ga–Al": 2.59, "Zn–Ga": 2.59, "Sr–Ga": 3.33}, "neighbours": {"Sr": "4 Ga at 3.33 Å, 4 Al at 3.36 Å and 8 Zn (4 at 3.43 and 4 at 3.50 Å)", "Zn": "2 Ga at 2.59 Å, 2 Al at 2.59 Å, 4 Zn at 3.09 Å and 4 Sr (2 at 3.43 and 2 at 3.50 Å) [distorted cuboctahedron]", "Ga": "1 Al at 2.59 Å, 4 Zn at 2.59 Å and 4 Sr at 3.33 Å", "Al": "1 Ga at 2.59 Å, 4 Zn at 2.59 Å and 4 Sr at 3.36 Å"}, "lowest_mixture_of_other_formulas": [{"formula": "SrZn2Al2", "space_group": "I4/mmm", "share_of_atoms": 0.314, "formation_energy_eV_per_atom": -0.329, "structure_is_by_analogy": true}, {"formula": "Sr4Zn51", "space_group": "R-3", "share_of_atoms": 0.256, "formation_energy_eV_per_atom": -0.219, "structure_is_from": "the Materials Project"}, {"formula": "SrGa2", "space_group": "P6/mmm", "share_of_atoms": 0.244, "formation_energy_eV_per_atom": -0.602, "structure_is_from": "the Materials Project"}, {"formula": "SrZnGaAl2", "space_group": "I4mm", "share_of_atoms": 0.186, "formation_energy_eV_per_atom": -0.411, "structure_is_from": "OQMD"}], "energy_above_that_mixture_meV_per_atom": 42}, "notes_on_the_results": {"notes": ["The formation energy is relative to fcc Sr (ferromagnetic in r²SCAN, unlike the real metal; the moments lower that metal by about 8 meV per Sr atom), hcp Zn, α-Ga and fcc Al.", "No lower state came from starting with parallel spins."]}, "run_times": {"relaxation_and_ground_state": ["The learned potential PET-MAD, first guess at the structure, which DFT may not use (5 atoms): 12 s on 4 vCPUs (AMD EPYC).", "r²SCAN single point, 5 runs (5 atoms): from 11 s (400 k-points, light settings) to 20 s (864 k-points) on 4 vCPUs (Intel Xeon), summing to 79 s.", "r²SCAN relaxation, 2 runs (5 atoms): 20 s (400 k-points, 5 steps) and 42 s (864 k-points, 4 steps) on 4 vCPUs (Intel Xeon).", "r²SCAN single point with band energies (5 atoms, 512 k-points, bands at 184 k-points): 37 s on 4 vCPUs (Intel Xeon).", "Together these used 13 vCPU-minutes."]}}